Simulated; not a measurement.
{"formula": "Na2UNbO6", "space_group": "P4mm", "property": "orbital make-up of the electronic states", "method": {"name": "r²SCAN+U (U = 1 eV on uranium), with Löwdin's projections of the states", "program": "dft", "known_error": "We haven't tested it with a U on an f shell, and without a U another choice of orbitals often changes a share by 10 to 60% of itself, and typically moves a centre by 0.1 eV, or by 0.3 for an early metal's d and 0.7 for a metal's p."}, "notes": ["The DFT code projects the states on free atoms' orbitals, made orthogonal by Löwdin's method, and our own script averages over energy, so counts and shares are approximate.", "A shell's centre is the mean energy of the middle 80% of its filled states, over all its element's atoms, and its marks are the means around their 10% and 90% points. Its count includes its share of the bonds, so a formally empty shell has one too.", "What a shell has below the lowest energy that is counted, as in the 2s bands of N, O and F, is left out, so its count can be short.", "Energies are from the valence-band top, and states are counted down to −12 eV. A shell may have gaps between its marks, so its centre is a mean and needn't be a level. Weight in a distant band can pull a mark far out, and the centre too.", "The U lowers the filled states of the shell that it acts on and raises the empty ones, so these figures depend on its size.", "In reality the 5f states of U are much changed by spin–orbit coupling and by correlation, which are left out, so their figures are only a rough guide.", "The shares of the highest filled and the lowest empty state are means over any states that are degenerate with them. Those within 0.3 eV can differ, since a flatter band nearby can outweigh that state.", "The rest of the states lies in shells that aren't named, such as most elements' outer s, or in no orbital, as between the atoms. Most metals' empty p shells aren't projected on, so their neighbours' counts and shares take in part of that weight.", "The d shell of U is wide enough to take in part of the neighbours' states, so its weight in the filled states can be too high.", "The remaining notes are on the crystal's structure and ground state.", "The ground state's moments on uranium are the spins alone, without the orbital moments that spin–orbit coupling brings. The real moments on uranium, and their order, may be quite different, or they may vanish.", "In our tests on UO₂, CeO₂ and CeF₃, the gap in r²SCAN+U was about 1 to 3 eV too narrow (against the measured gaps in Chen and Kaltsoyannis, J. Phys. Chem. C 126, 11426, 2022; Lukens et al., Chemical Science, 2023; and Itoh et al., Journal of Luminescence, 2009).", "With spin–orbit coupling a gap in r²SCAN+U is usually too narrow, so it needn't be nearer the real one than the gap without.", "r²SCAN+U can choose the wrong magnetic order, or give one to a crystal that really has none."], "caution": "The crystal's structure or ground state is in some doubt; see the notes after the results.", "values": {"filled_shells": {"U 6d": {"electrons_per_atom": 1.7, "centre_eV": -4.09, "lower_mark_eV": -5.3, "upper_mark_eV": -2.8}, "U 5f": {"electrons_per_atom": 2.6, "centre_eV": -1.65, "lower_mark_eV": -3.8, "upper_mark_eV": 0.0}, "Nb 4d": {"electrons_per_atom": 2.6, "centre_eV": -4.44, "lower_mark_eV": -5.4, "upper_mark_eV": -3.1}, "O 2p": {"electrons_per_atom": 4.8, "centre_eV": -3.05, "lower_mark_eV": -4.9, "upper_mark_eV": -1.6}}, "shares_within_0.3_eV_of_the_valence_band_top_percent": {"U 5f": 99}, "shares_within_0.3_eV_of_the_conduction_band_bottom_percent": {"U 5f": 56, "Nb 4d": 32, "O 2p": 6, "U 6d": 4, "the rest": 3}, "shares_of_the_highest_filled_state_percent": {"U 5f": 99}, "shares_of_the_lowest_empty_state_percent": {"U 5f": 70, "Nb 4d": 26, "O 2p": 3, "the rest": 1}}, "structure": {"cell": {"a": 5.771, "c": 4.259}, "sites": [["Na", "2c", 0.5, 0, 0], ["U", "1a", 0, 0, 0.392], ["Nb", "1b", 0.5, 0.5, 0.4422], ["O", "1a", 0, 0, 0.8882], ["O", "1b", 0.5, 0.5, 0.866], ["O", "4d", 0.2614, 0.2614, 0.3576]], "relaxed_in": "r²SCAN+U (U = 1 eV on uranium)", "starting_structure": "a calculated one from the Alexandria database"}, "ground_state": {"method": "r²SCAN+U", "program": "dft", "energy_above_hull_meV_per_atom": 58, "magnetic_order": "antiferromagnetic"}, "notes_on_the_results": {"notes": ["The remaining notes are on the crystal's structure and ground state.", "The electrons with a U may settle in several states, and this is the lowest that a search found in this cell."]}, "run_times": {"this_property": ["r²SCAN+U single point with density of states (20 atoms, 80 k-points, 640-point k-mesh for the density of states, spin-polarised): 90 s on 16 vCPUs (Intel Xeon)."]}}